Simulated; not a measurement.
{"formula": "BiSnTe2", "space_group": "Cmcm", "property": "band gap", "method": {"name": "HSE06, without phonons or spin–orbit coupling, but for the values that name the coupling", "program": "dft", "known_error": "In our tests HSE06 closed several narrow gaps, of up to 0.3 eV, and an optical one of 0.75 eV. A zero can also be false where the real crystal has a lower symmetry."}, "notes": ["The calculation keeps the crystal's symmetry, so it could miss a gap that needs orbitals or charges to order, or atoms to pair."], "structure": {"cell": {"a": 4.575, "b": 25.304, "c": 4.399}, "sites": [["Bi", "4c", 0, 0.0559, 0.25], ["Sn", "4c", 0, 0.3119, 0.25], ["Te", "4c", 0, 0.1826, 0.25], ["Te", "4c", 0, 0.4318, 0.25]], "relaxed_in": "r²SCAN+rVV10", "starting_structure": "a calculated one from the Alexandria database"}, "values": {"band_gap_eV": 0.0, "band_gap_with_spin_orbit_eV": 0.0}, "ground_state": {"method": "r²SCAN+rVV10", "program": "dft", "energy_above_hull_meV_per_atom": 100, "band_gap_eV": 0.0, "band_gap_with_spin_orbit_eV": 0.0, "magnetic_order": "none"}, "notes_on_the_results": {"notes": ["When HSE06 is made self-consistent with spin–orbit coupling, there is still no gap."]}, "run_times": {"this_property": ["HSE06 single point with band energies (8 atoms, 60 k-points, bands at 10 k-points): 25 s on 16 vCPUs (AMD EPYC).", "r²SCAN+SOC single point with band energies (8 atoms, 120 k-points, with a search for the band edges over many further k-points): 28 s on 16 vCPUs (AMD EPYC).", "HSE06+SOC single point with band energies (8 atoms, 60 k-points, bands at 4 k-points): 73 s on 32 vCPUs (AMD EPYC).", "r²SCAN single point, 2 runs (8 atoms): 10 s (48 k-points) and 53 s (336 k-points) on 4 vCPUs (Intel Xeon).", "r²SCAN single point with band energies (8 atoms, 243 k-points, bands at 182 k-points): 19 s on 16 vCPUs (Intel Xeon).", "Together these used 62 vCPU-minutes."]}}